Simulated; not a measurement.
{"formula": "Eu2YTaO6", "space_group": "P2_1/c", "property": "electric field gradients and quadrupole couplings", "method": {"name": "r²SCAN", "program": "dft", "known_error": "In our tests on 74 crystals, none a known magnet or with a U, 83 quadrupole couplings lay typically 10% from the measured ones, but small ones can be far off, and in four salts with nearly degenerate d orbitals Fe's Mössbauer splittings were mostly 1.6 to 3 times too large."}, "notes": ["The gradients are for atoms at rest. Vzz is the tensor's principal value of largest size. A coupling is the size of eQVzz/h, for the isotope's tabulated quadrupole moment Q (Stone, IAEA, INDC(NDS)-0833, 2021). A site's number counts its element's sites in the structure's order.", "Spin–orbit coupling is left out, which can move the gradients at and beside Eu and Ta. In our tests it moved some heavy elements' by next to nothing, and Bi's in Bi₂Se₃ by over half.", "We haven't compared a gradient at Eu with measurement, so the known error doesn't cover it.", "The gradients are those of the magnetic state, whose order, uneven filling of the orbitals or slight distortion can give a site a gradient or an asymmetry that the structure's symmetry forbids. Where it makes a site's atoms differ, the largest is given. An NQR line leaves out the hyperfine field of that order, which would split it.", "The remaining notes are on the crystal's structure and ground state.", "r²SCAN can make the volume of a compound of divalent Eu 5% too small.", "r²SCAN puts europium's filled 4f states too high, so the real gap may be much wider than r²SCAN's.", "With spin–orbit coupling a gap in r²SCAN is usually too narrow, so it needn't be nearer the real one than the gap without.", "r²SCAN can choose the wrong magnetic order, or give one to a crystal that really has none."], "caution": "Some of these results are doubtful; see the notes after them.", "values": {"sites": {"Eu": {"Vzz_1e21_V_per_m2": -10.8, "asymmetry": 0.19, "isotope": "151Eu", "quadrupole_coupling_size_MHz": 235, "highest_NQR_line_MHz": 70.0}, "Y": {"Vzz_1e21_V_per_m2": 1.78, "asymmetry": 0.31}, "Ta": {"Vzz_1e21_V_per_m2": -4.77, "asymmetry": 0.8, "isotope": "181Ta", "quadrupole_coupling_size_MHz": 366, "highest_NQR_line_MHz": 73.0}, "O1": {"Vzz_1e21_V_per_m2": -0.72, "asymmetry": 0.51, "Vzz_axis": "at 66° to its shortest bond (to Ta)", "isotope": "17O", "quadrupole_coupling_size_MHz": 0.447, "highest_NQR_line_MHz": 0.128}, "O2": {"Vzz_1e21_V_per_m2": 1.26, "asymmetry": 0.55, "Vzz_axis": "at 84° to its shortest bond (to Ta)", "isotope": "17O", "quadrupole_coupling_size_MHz": 0.779, "highest_NQR_line_MHz": 0.222}, "O3": {"Vzz_1e21_V_per_m2": 1.19, "asymmetry": 0.99, "isotope": "17O", "quadrupole_coupling_size_MHz": 0.735, "highest_NQR_line_MHz": 0.195}}}, "structure": {"cell": {"a": 5.759, "b": 5.888, "c": 10.001, "beta": 124.89}, "sites": [["Eu", "4e", 0.2625, 0.0464, 0.7497], ["Y", "2a", 0, 0, 0], ["Ta", "2d", 0.5, 0, 0.5], ["O", "4e", 0.1729, 0.029, 0.2658], ["O", "4e", 0.2702, 0.6947, 0.0472], ["O", "4e", 0.3613, 0.2235, 0.0522]], "relaxed_in": "r²SCAN", "starting_structure": "a guess, made by putting other elements into another crystal's structure, and relaxing or resizing it with learned potentials"}, "ground_state": {"method": "r²SCAN", "program": "dft", "energy_above_hull_meV_per_atom": 0, "magnetic_order": "antiferromagnetic"}, "notes_on_the_results": {"notes": ["By Löwdin's projections, O1's p orbital along the axis of Vzz holds 1.67 electrons, and the two across it 1.65 each on average; O2's p orbital along the axis of Vzz holds 1.65 electrons, and the two across it 1.66 each on average; O3's p orbital along the axis of Vzz holds 1.65 electrons, and the two across it 1.66 each on average. These counts move charge from anions to cations, so they compare only between sites with like neighbours, and to about 0.03 electron. In our tests an imbalance of under 0.2 electron followed the gradient poorly.", "Where the asymmetry is near 1, Vzz's sign and axis say little.", "The remaining notes are on the crystal's structure and ground state.", "Learned potentials relaxed some other structures of this formula and put them higher, and DFT didn't calculate them, so one may still be lower.", "Going by its formulas, the lowest mixture of competing phases holds more trivalent Eu than the crystal does. r²SCAN binds that ion too weakly, and so puts the crystal too low against that mixture."]}, "run_times": {"this_property": ["r²SCAN single point with electric field gradients (20 atoms, 150 k-points, spin-polarised): 49 s on 16 vCPUs (AMD EPYC).", "r²SCAN single point (20 atoms, 150 k-points, spin-polarised): 41 s on 16 vCPUs (AMD EPYC).", "Together these used 24 vCPU-minutes."]}}